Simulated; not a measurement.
{"formula": "La2NiPtO6", "space_group": "P2_1/c", "property": "magnetic ground state among collinear orders", "method": {"name": "r²SCAN+U (U = 2.4 eV on Ni)", "program": "dft", "known_error": "On oxides and halides with a U in our tests, it told rightly whether a magnet has a net moment or is an antiferromagnet in 158 of 184, missed measured ordered moments by 0.3 μB on average, and gave an order to 10 of 11 that really have none."}, "notes": ["The moments are spins alone, and a site's is that within a sphere whose radius is about 0.4 of its atom's shortest bond.", "The values with spin–orbit coupling rest on a further run, with no atom moved and the spins started along c. All the others leave it out.", "In our tests on oxides of divalent Mn or Ni, the gap in r²SCAN with a U was mostly too narrow, by up to 1.8 eV.", "With spin–orbit coupling a gap in r²SCAN+U is usually too narrow, so it needn't be nearer the real one than the gap without."], "caution": "Some of these results are doubtful; see the notes after them.", "structure": {"cell": {"a": 5.571, "b": 5.671, "c": 9.664, "beta": 125.09}, "sites": [["La", "4e", 0.2386, 0.0489, 0.7495], ["Ni", "2a", 0, 0, 0], ["Pt", "2d", 0.5, 0, 0.5], ["O", "4e", 0.1616, 0.2046, 0.4539], ["O", "4e", 0.251, 0.7092, 0.4533], ["O", "4e", 0.3385, 0.0201, 0.2516]], "relaxed_in": "r²SCAN+U (U = 2.4 eV on Ni)", "starting_structure": "a calculated one from the Open Quantum Materials Database"}, "values": {"magnetic_order": "antiferromagnetic", "kind_of_order_is_decided_in_this_method": true, "net_moment_μB_per_formula_unit": 0.0, "site_moments_μB": {"Ni": [1.67, -1.67]}, "with_spin_orbit": {"sizes_of_spin_moments_μB": {"Ni": 1.67}}, "without_it_on_the_same_k_points": {"sizes_of_spin_moments_μB": {"Ni": 1.67}}, "list_of_orders": [{"order": "the ground state's order (spins opposed in all of the Ni–Ni pairs at 5.57 Å, half at 5.61 Å and none at 5.67 Å)", "energy_meV_per_magnetic_atom": -5.3}, {"order": "spins opposed in none of the Ni–Ni pairs at 5.57 Å, half at 5.61 Å and all at 5.67 Å", "energy_meV_per_magnetic_atom": -2.7}, {"order": "spins opposed in none of the Ni–Ni pairs at 5.57 Å, half at 5.61 Å and none at 5.67 Å", "energy_meV_per_magnetic_atom": -1.0}, {"order": "parallel spins", "energy_meV_per_magnetic_atom": 0}]}, "ground_state": {"method": "r²SCAN+U", "program": "dft", "energy_above_hull_meV_per_atom": 0}, "notes_on_the_results": {"notes": ["By their coarse meshes of k-points, the list's energies can be several meV off.", "Spins are opposed in all of the Ni–Ni pairs at 5.57 Å and in half at 5.61 Å. The spins form alternating (1 0 −2) layers, 4.5 Å apart.", "This is the lowest state found from nine collinear starts. The list's distances and energies, per Ni, are from rougher runs with fewer k-points, on the structure relaxed from parallel spins. With the full k-points, and relaxed only where that promised a gain, this state lies 5.2 meV per Ni below parallel spins. The list leaves out further states, from +1.1 up.", "The ground state's band edges weren't searched for again with spin–orbit coupling, so its gap with that may be too wide."]}}